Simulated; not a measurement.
{"formula": "BeSiP2", "space_group": "I-42d", "property": "point defect", "of": {"defect": "P vacancy"}, "method": {"name": "DD-RSH-CAM supercell at one k-point, with the atoms held where r²SCAN left them after a search in PBEsol, and corrected for its size", "program": "VASP 6.6.1, with our DFT code for the band gap and the permittivities, and pydefect 0.10.1 for the correction", "known_error": "Seven anion vacancies' levels were 0.2 eV from measured ones on average."}, "notes": ["Charges from +3 to −1 were calculated, in a supercell of 48 atoms whose images lie 9.6 Å apart. There, at one mean-value k-point, away from Γ, VASP relaxed twelve defect structures with PBEsol, and then, with r²SCAN, the best at each charge that the defect held. A relaxation stops, often at its first step in the second functional, once it is predicted to gain under 4 meV more in the first or 8 meV in the second, and that gain is counted. One that runs out of steps may have up to 50 meV left. The size correction (after Kumagai and Oba) uses a static permittivity of 9.7 to 10.1 by axis.", "The remaining notes are on the crystal's structure and ground state.", "The gap in r²SCAN is typically 20 to 30% too narrow, by our tests."], "structure": {"cell": {"a": 5.117, "c": 10.201}, "sites": [["Be", "4a", 0, 0, 0], ["Si", "4b", 0, 0, 0.5], ["P", "8d", 0.2367, 0.25, 0.125]], "relaxed_in": "r²SCAN", "starting_structure": "a calculated one from the Alexandria database"}, "values": {"host_band_gap_eV": 1.93, "stable_charges": [1, 0, -1], "transition_levels": [{"charges": "+1/0", "above_valence_band_eV": 1.13, "below_conduction_band_eV": 0.81}, {"charges": "0/-1", "above_valence_band_eV": 1.78, "below_conduction_band_eV": 0.16}]}, "ground_state": {"method": "r²SCAN", "program": "our DFT code", "energy_above_hull_meV_per_atom": 0, "magnetic_order": "none"}, "notes_on_the_results": {"notes": ["VASP then ran DD-RSH-CAM on three of the defect's structures and on the perfect cell, with the atoms held. Those are the states that were stable in r²SCAN or might become so, and the hybrid hasn't tested any other charge. The valence-band top is the perfect cell's highest level, moved by r²SCAN's step from its k-point to the true top, and the gap of 1.9 eV is DD-RSH-CAM's by our DFT code. DD-RSH-CAM's share of exact exchange falls from 100% at short range to 12% at long range, which is the inverse of the crystal's electronic permittivity, and is half way between at 0.4 Å.", "As the Fermi level rises through the gap, the defect's charge goes from +1 to 0, then −1. (+1/0) lies 1.13 eV above the valence-band top and 0.81 eV below the conduction-band bottom. (0/−1) lies 1.78 eV above the valence-band top and 0.16 eV below the conduction-band bottom.", "Counting from the valence-band top, the study from r²SCAN's energies, in HSE06's gap of 1.9 eV, has (+1/0) at 1.10 eV; (0/−1) at 1.81 eV. That puts (+1/0) 0.78 eV and (0/−1) 0.06 eV below HSE06's conduction-band bottom.", "At a charge of +1, its 2 nearest Be (at first 2.17 Å away) move about 0.35 Å outwards, and its 2 nearest Si (at first 2.25 Å away) move about 0.15 Å inwards. At a charge of 0, with one unpaired electron and 57% of the atoms' spin on two Si, its 2 nearest Be (at first 2.17 Å away) move about 0.3 Å outwards, and its 2 nearest Si (at first 2.25 Å away) move about 0.2 Å inwards. At a charge of −1, its 2 nearest Be (at first 2.17 Å away) move by up to 0.2 Å outwards and 0.1 Å inwards, and its 2 nearest Si (at first 2.25 Å away) move about 0.25 Å inwards."]}, "run_times": {"this_property": ["Our DFT code, r²SCAN DFPT permittivity and Born charges with their ground state (8 atoms, 200 k-points, 600-point k-mesh for the density and further k-points of its own for the field's response): 24 s on 16 vCPUs (AMD EPYC).", "Our DFT code, RPA@r²SCAN dielectric matrix at one q-point with its ground state (8 atoms, 9 k-points, 1,199 empty bands, 150 eV screening cutoff): 22 s on 16 vCPUs (Intel Xeon).", "Our DFT code, DD-RSH-CAM single point (8 atoms, 147 k-points): 3.6 min on 16 vCPUs (Intel Xeon).", "Our DFT code, DD-RSH-CAM's screened stand-in single point with band energies (8 atoms, 147 k-points, bands at 2 k-points): 8.7 min on 16 vCPUs (Intel Xeon).", "Our DFT code, r²SCAN single point (8 atoms, 75 k-points): 4 s on 4 vCPUs (Intel Xeon 6975P-C).", "Our DFT code, HSE06 single point with band energies (8 atoms, 147 k-points, bands at 2 k-points): 4.2 min on 16 vCPUs (Intel Xeon).", "Our DFT code, r²SCAN single point with band energies (8 atoms, 147 k-points, bands at 4 k-points): 6 s on 4 vCPUs (Intel Xeon).", "Our DFT code, r²SCAN DFPT Γ-point phonons, permittivity and Born charges with their ground state (8 atoms, 200 k-points, 600-point k-mesh for the density and further k-points of its own for the field's response): 17 s on 16 vCPUs (AMD EPYC).", "pydefect, finite-size charge corrections, 16 runs: 1 to 2 s each on 4 vCPUs, summing to 31 s.", "Its runs, timed or not, include those on the perfect crystal, and the semilocal search for the defect's structures."]}}